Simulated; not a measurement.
{"material": "amorphous As₄₄Ge₁₆P₇Se₃₃", "nominal_atomic_percent": {"As": 44.0, "Ge": 16.0, "P": 7.0, "Se": 33.0}, "how_its_cells_were_made": "A learned potential (a NEP) cooled 6 melts of about 100 atoms (starting temperature 1200 K) at 0.7 K/ps, under 0.3 GPa, and another, PET-MAD, annealed them. VASP, in r²SCAN+rVV10 without spin, then relaxed each glass's atoms and volume at 0 K. The melts were cooled under a load, which was chosen to bring six trial glasses near their measured densities. So fast a quench leaves more disorder than a real glass has, and the composition may really crystallise or unmix.", "cell": "Number 5 of 6. One cell's values scatter about the glass's.", "atoms_in_the_cell": {"As": 43, "Ge": 16, "P": 7, "Se": 32}, "structure": {"method": "A learned potential's quench, last relaxed in r²SCAN+rVV10 by our DFT code.", "cubic_cell_side_angstrom": 13.839, "positions_angstrom": {"As": [[6.98, 0.06, 13.41], [3.12, 6.14, 7.57], [8.03, 0.91, 10.22], [1.47, 10.07, 11.89], [10.44, 12.64, 11.76], [8.0, 12.6, 11.5], [1.96, 1.32, 12.9], [8.63, 7.19, 4.51], [1.48, 4.27, 11.15], [8.36, 9.84, 7.39], [2.32, 11.89, 8.42], [12.79, 9.94, 8.89], [10.11, 1.85, 11.16], [4.45, 5.63, 0.78], [12.35, 3.44, 3.19], [6.73, 9.83, 5.45], [5.4, 6.97, 6.99], [2.53, 0.35, 10.68], [9.38, 3.07, 13.16], [3.77, 2.27, 9.7], [5.5, 1.33, 8.18], [6.99, 12.3, 5.29], [10.46, 6.17, 3.16], [13.79, 5.5, 3.08], [12.43, 7.12, 4.32], [9.97, 0.87, 5.82], [6.63, 9.41, 9.08], [11.88, 5.69, 6.26], [0.25, 9.79, 2.58], [9.29, 11.66, 4.46], [3.81, 1.64, 6.31], [2.97, 2.63, 2.29], [4.58, 6.11, 3.2], [13.39, 1.56, 12.17], [4.98, 9.4, 7.18], [7.96, 12.28, 7.61], [10.24, 12.4, 6.66], [10.43, 13.74, 3.55], [8.49, 3.69, 7.54], [2.59, 6.45, 11.55], [9.98, 7.28, 6.58], [6.54, 6.91, 9.19], [10.6, 4.23, 4.72]], "Ge": [[6.1, 3.81, 0.66], [10.43, 10.22, 11.94], [10.77, 13.11, 0.41], [0.33, 12.07, 5.62], [11.89, 9.34, 13.71], [10.22, 3.48, 9.34], [8.5, 9.43, 0.95], [2.27, 11.24, 2.87], [1.2, 4.85, 5.19], [8.72, 6.07, 8.31], [12.26, 1.49, 6.48], [5.56, 9.92, 1.67], [3.29, 11.42, 13.0], [1.16, 7.72, 13.09], [2.08, 7.56, 9.39], [6.94, 5.32, 3.82]], "P": [[4.58, 3.78, 5.73], [9.01, 0.97, 0.37], [7.2, 3.57, 12.41], [6.41, 1.66, 11.76], [2.48, 4.36, 0.79], [3.34, 4.26, 3.98], [3.0, 3.37, 12.69]], "Se": [[13.64, 1.94, 4.6], [8.01, 4.68, 1.77], [4.87, 9.71, 13.24], [4.16, 9.95, 3.57], [2.06, 13.08, 4.34], [13.58, 11.33, 10.83], [12.54, 11.2, 4.22], [2.1, 8.15, 1.29], [7.43, 11.43, 1.73], [4.35, 12.76, 11.38], [5.11, 1.81, 1.56], [13.55, 10.93, 0.49], [2.72, 12.7, 1.04], [2.1, 7.14, 5.68], [10.63, 9.24, 1.92], [13.53, 7.71, 9.36], [12.42, 2.94, 8.39], [3.04, 9.71, 10.01], [12.63, 0.9, 0.5], [1.41, 10.29, 6.81], [4.26, 12.51, 7.49], [2.16, 2.43, 7.88], [13.24, 3.99, 12.34], [12.71, 7.19, 13.13], [10.3, 5.72, 10.1], [10.54, 9.37, 9.73], [8.66, 1.3, 2.59], [13.5, 13.46, 7.42], [8.45, 9.02, 12.48], [6.82, 7.9, 1.68], [6.42, 3.59, 8.75], [6.58, 3.17, 4.85]]}}, "density": {"method": "The volume that VASP's r²SCAN+rVV10 gave after the learned potential's quench.", "known_error": "It was about 4% under the measured density in 32 chalcogenide glasses and films.", "g_per_cm3": 4.47}, "thermal_conductivity": {"method": "Calculated by the harmonic theory of Allen and Feldman, in r²SCAN+rVV10 without spin, by our plane-wave PAW DFT code. That relaxed the cell's atoms again at its volume, to 0.003 eV/Å, and found its force constants by perturbation theory, at 300 eV and Γ. They were interpolated to 4×4×4 wavevectors, with the long-ranged forces of the Born charges. A mode's diffusivity sums its couplings to the others by the heat flux, and we gave that sum's delta function a Gaussian's standard deviation of 0.48 meV, which is four spacings of the lower half of the modes. The modes have Bose–Einstein statistics, and the structure is frozen at every temperature. Anharmonicity, the long free paths of sound waves, any electrons' heat and a film's interfaces are left out.", "known_error": "It usually reads low, and it failed its check on changes. For about 35 chalcogenide glasses and films at room temperature, it gave a median of about 0.75 of the measured value, and 0.6 to 1.15 for eight in ten. Most bulk selenides read about 0.7, as did Ge₂Sb₂Te₅, the best-measured film, while one laboratory's films and two Te-rich glasses mostly read high. It followed the changes among bulk Ge–Ga–Se glasses, but among like tellurides it did worse than assuming none. Other temperatures are unchecked, and many such glasses soften or crystallise below 600 K.", "at_300_k_w_per_m_k": 0.165, "along_x_y_and_z_at_300_k_w_per_m_k": [0.186, 0.151, 0.158], "by_temperature_w_per_m_k": {"100 K": 0.148, "150 K": 0.157, "200 K": 0.162, "250 K": 0.164, "300 K": 0.165, "400 K": 0.166, "500 K": 0.167, "600 K": 0.167}}, "dielectric_response": {"method": "Perturbation theory in r²SCAN+rVV10 by our DFT code, on one shifted k-point, with the ions' part from the harmonic modes at Γ. One soft mode can dominate that part in a cell.", "known_error": "These weren't checked against measurements, and defect levels in a quenched cell's gap can inflate them. In 99 chalcogenide cells the electronic constant was a median 6% above that of a method in VASP, and the static one 9%. In this cell, the program warned that the k-points may be too few for this response.", "electronic_dielectric_constant": 10.1, "static_dielectric_constant": 13.9, "mean_born_charges_e": {"As": 0.36, "Ge": 2.14, "P": -0.08, "Se": -1.54}}, "run_times": ["r²SCAN+rVV10 relaxation, perturbation theory with a field and Allen–Feldman sums in our DFT code (98 atoms): 813 s on 16 vCPUs (AMD EPYC)."]}